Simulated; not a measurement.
{"formula": "Rb2PdSe2", "space_group": "Immm", "property": "infrared spectrum", "method": {"name": "r²SCAN+rVV10, from the harmonic vibrations at Γ and the Born charges, with the response to a field in r²SCAN", "program": "dft", "known_error": "In our tests of r²SCAN on 200 measured infrared and Raman lines of 41 crystals, half of the frequencies were within 1.6% and nine in ten within 7%, soft ones worst, but no intensity was compared with a measurement."}, "notes": ["By symmetry, the optical modes are 2Ag + B1g + B2g + 2B3g, seen in Raman spectra alone; and 2B1u + 2B2u + 2B3u, seen in infrared spectra alone.", "Only a few kinds of bond are examined in naming a mode's motion, so it may also stretch others.", "The lines are at their harmonic, transverse frequencies. Stability away from Γ wasn't calculated. Intensities are areas, averaged over directions and for a mole of the formula as it's written. A relative one has the largest as 100, and is null where symmetry forbids the line. Brackets give the direction of the field that is absorbed. Only the main shares of the kinetic energy are given.", "The remaining notes are on the crystal's structure and ground state.", "The gap in r²SCAN+rVV10 is typically 20 to 30% too narrow, by our tests."], "caution": "The crystal's structure or ground state is in some doubt; see the notes after the results.", "values": {"infrared_active_lines": 6, "strongest_line_cm-1": 227, "its_intensity_km_per_mol": 195, "total_intensity_km_per_mol": 375, "highest_polar_longitudinal_frequency_cm-1": 244, "lines": [{"frequency_cm-1": 55, "symmetry": "B3g", "relative_intensity": null, "raman_active": true, "kinetic_energy": "Se 51%, Rb 49%"}, {"frequency_cm-1": 58, "symmetry": "B2g", "relative_intensity": null, "raman_active": true, "kinetic_energy": "Rb 100%"}, {"frequency_cm-1": 72, "symmetry": "B3u (∥ a)", "relative_intensity": 16, "raman_active": false, "kinetic_energy": "Rb 61%, Se 21%, Pd 18%"}, {"frequency_cm-1": 80, "symmetry": "B2u (∥ b)", "relative_intensity": 27, "raman_active": false, "kinetic_energy": "Rb 60%, Pd 21%, Se 19%"}, {"frequency_cm-1": 93, "symmetry": "Ag", "relative_intensity": null, "raman_active": true, "kinetic_energy": "Rb 97%"}, {"frequency_cm-1": 102, "symmetry": "B1u (∥ c)", "relative_intensity": 25, "raman_active": false, "kinetic_energy": "Pd 49%, Rb 49%"}, {"frequency_cm-1": 106, "symmetry": "B3g", "relative_intensity": null, "raman_active": true, "kinetic_energy": "Rb 51%, Se 49%"}, {"frequency_cm-1": 132, "symmetry": "B1u (∥ c)", "relative_intensity": 12, "raman_active": false, "kinetic_energy": "Se 61%, Pd 27%"}, {"frequency_cm-1": 165, "symmetry": "B1g", "relative_intensity": null, "raman_active": true, "kinetic_energy": "Se 100%", "motion": "stretches Pd–Se"}, {"frequency_cm-1": 196, "symmetry": "Ag", "relative_intensity": null, "raman_active": true, "kinetic_energy": "Se 97%"}, {"frequency_cm-1": 227, "symmetry": "B3u (∥ a)", "relative_intensity": 100, "raman_active": false, "kinetic_energy": "Pd 57%, Se 43%", "motion": "stretches Pd–Se"}, {"frequency_cm-1": 233, "symmetry": "B2u (∥ b)", "relative_intensity": 12, "raman_active": false, "kinetic_energy": "Pd 54%, Se 45%", "motion": "stretches Pd–Se"}]}, "structure": {"cell": {"a": 3.786, "b": 7.589, "c": 10.032}, "sites": [["Rb", "4i", 0, 0, 0.3054], ["Pd", "2b", 0, 0.5, 0.5], ["Se", "4g", 0, 0.2147, 0]], "relaxed_in": "r²SCAN+rVV10", "starting_structure": "a calculated one from the Materials Project"}, "ground_state": {"method": "r²SCAN+rVV10", "program": "dft", "energy_above_hull_meV_per_atom": 0, "magnetic_order": "none"}, "notes_on_the_results": {"notes": ["The Born charges, as means over directions and each element's atoms, are 1.20 for Rb, 0.67 for Pd and −1.54 for Se. A line's dipole needn't follow from the mean Born charges, since their principal values run from −0.79 to 2.70 for Pd and from −2.35 to −0.97 for Se.", "The remaining notes are on the crystal's structure and ground state.", "Learned potentials relaxed some other structures of this formula and put them higher, and DFT didn't calculate them, so one may still be lower."]}, "run_times": {"this_property": ["r²SCAN+rVV10 finite-difference Γ-point phonons with their ground state (5 atoms, 135 k-points): 22 s on 16 vCPUs (AMD EPYC).", "r²SCAN DFPT permittivity and Born charges with their ground state (5 atoms, 135 k-points, further k-points of its own for the field's response): 20 s on 16 vCPUs (AMD EPYC).", "Together these used 11 vCPU-minutes."]}}